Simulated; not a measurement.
{"formula": "HfNi5As", "space_group": "P4/mmm", "property": "relaxed structure and formation energy", "method": {"name": "r²SCAN", "program": "dft", "known_error": "On alloys and other crystals with few anions or none in our tests, it missed measured formation enthalpies by 0.05 eV per atom and volumes by 1.5% on average. Its competing phases and elements may have used any of our builds. Put on one zero, their energies agreed within 0.13 meV per atom in nine of ten, but about one magnetic run in fifty ended in another state."}, "notes": ["A learned potential took the relaxation's first steps, and DFT finished it. No distortion of lower symmetry was looked for, except any that an order of spins or orbitals brings, so the crystal may be unstable against one.", "The values with spin–orbit coupling rest on a further run, with no atom moved. All the others leave it out.", "The hull is built from a list of measured and predicted phases of these elements, in the same method. Most of those were relaxed by a learned potential and then loosely by DFT, which in a few left the potential's cell as it was.", "In our tests the cohesive energies of 22 transition metals missed by 0.4 eV per atom on average, and a compound carries its elements' errors in proportion.", "The states at the Fermi level are averaged over about 0.1 eV.", "A label such as Ni1 counts that element's sites, in the structure's order.", "The formation energy is relative to hcp Hf, ferromagnetic fcc Ni and black As (not its usual form).", "Our list of phases has no other structure of this formula, so none was compared."], "structure": {"cell": {"a": 3.718, "c": 6.543}, "sites": [["Hf", "1a", 0, 0, 0], ["Ni", "1c", 0.5, 0.5, 0], ["Ni", "4i", 0, 0.5, 0.2832], ["As", "1d", 0.5, 0.5, 0.5]], "relaxed_in": "r²SCAN", "before_relaxation": {"source": "a calculated one from the Alexandria database", "space_group": "P4/mmm", "cell": {"a": 3.758, "c": 6.591}, "sites": [["Hf", "1a", 0, 0, 0], ["Ni", "1c", 0.5, 0.5, 0], ["Ni", "4i", 0, 0.5, 0.2833], ["As", "1d", 0.5, 0.5, 0.5]]}}, "values": {"formation_energy_eV_per_atom": -0.353, "energy_above_hull_meV_per_atom": 53, "cohesive_energy_eV_per_atom": 5.0, "band_gap_eV": 0.0, "states_at_fermi_level_per_eV_per_atom": 0.54, "unenhanced_sommerfeld_coefficient_mJ_per_K2_per_mol_of_atoms": 1.28, "density_g_per_cm3": 10.04, "volume_Å3_per_atom": 12.92, "magnetic_order": "none", "formation_energy_with_spin_orbit_eV_per_atom": -0.356, "band_gap_with_spin_orbit_eV": 0.0, "states_at_fermi_level_with_spin_orbit_per_eV_per_atom": 0.55, "dimensions_of_bonding": 3, "is_polar": false, "nearest_neighbours_Å": {"Ni–As": 2.34, "Hf–Ni": 2.62, "Ni–Ni": 2.62}, "neighbours": {"Hf": "12 Ni (8 at 2.62 and 4 at 2.63 Å) [cuboctahedron]", "Ni1": "8 Ni at 2.62 Å and 4 Hf at 2.63 Å [cuboctahedron]", "Ni2": "2 As at 2.34 Å (105° apart), 2 Hf at 2.62 Å and 7 Ni (2 at 2.62, 4 at 2.63 and 1 at 2.84 Å)", "As": "8 Ni at 2.34 Å [AsNi₈ cube]"}, "shortest_distances_of_other_pairs_Å": {"Hf–Hf": 3.72}, "lowest_mixture_of_other_formulas": [{"formula": "Hf3Ni7As4", "space_group": "C2/m", "share_of_atoms": 0.5, "formation_energy_eV_per_atom": -0.669, "structure_is_by_analogy": true}, {"formula": "Ni", "share_of_atoms": 0.357}, {"formula": "HfNi3", "space_group": "R-3m", "share_of_atoms": 0.143, "formation_energy_eV_per_atom": -0.498, "structure_is_from": "the Materials Project"}], "energy_above_that_mixture_meV_per_atom": 53}, "notes_on_the_results": {"notes": ["No lower state came from starting with parallel spins."]}, "run_times": {"relaxation_and_ground_state": ["The learned potential PET-OMat, first guess at the structure, which DFT may not use (7 atoms): 7 s on 4 vCPUs (AMD EPYC).", "r²SCAN single point, 5 runs (7 atoms): from 7 s (384 k-points, light settings) to 12 s (384 k-points, spin-polarised, light settings) on 4 vCPUs (AMD EPYC), summing to 50 s.", "r²SCAN relaxation (7 atoms, 392 k-points, 5 steps): 15 s on 4 vCPUs (AMD EPYC).", "r²SCAN single point with band energies (7 atoms, 486 k-points, bands at 234 k-points): 21 s on 4 vCPUs (AMD EPYC).", "r²SCAN single point with density of states (7 atoms, 216 k-points, 1,728-point k-mesh for the density of states): 18 s on 4 vCPUs (AMD EPYC).", "r²SCAN+SOC single point with density of states (7 atoms, 216 k-points, 1,728-point k-mesh for the density of states): 16 s on 16 vCPUs (AMD EPYC).", "Together these used 12 vCPU-minutes."]}}